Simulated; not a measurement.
{"formula": "Rb2BaSrCl6", "space_group": "P2_1/c", "property": "electric field gradients and quadrupole couplings", "method": {"name": "r²SCAN+rVV10", "program": "dft", "known_error": "In our tests on 74 crystals, 83 quadrupole couplings of various elements lay typically 10% from the measured ones, and within 25% four times in five, though small ones can be far off."}, "notes": ["The gradients are for atoms at rest. Vzz is the tensor's principal value of largest size. A coupling is the size of eQVzz/h, for the isotope's tabulated quadrupole moment Q (Stone, IAEA, INDC(NDS)-0833, 2021). A site's number counts its element's sites in the structure's order.", "The remaining notes are on the crystal's structure and ground state.", "The gap of a halide in r²SCAN+rVV10 is typically 25 to 35% too narrow, by our tests."], "caution": "Some of these results are doubtful; see the notes after them.", "structure": {"cell": {"a": 7.641, "b": 8.171, "c": 13.389, "beta": 124.6}, "sites": [["Rb", "4e", 0.2786, 0.0767, 0.7502], ["Ba", "2a", 0, 0, 0], ["Sr", "2d", 0.5, 0, 0.5], ["Cl", "4e", 0.1316, 0.0498, 0.2581], ["Cl", "4e", 0.2606, 0.69, 0.0629], ["Cl", "4e", 0.3843, 0.204, 0.0663]], "relaxed_in": "r²SCAN+rVV10", "starting_structure": "a calculated one from the Alexandria database"}, "values": {"sites": {"Rb": {"Vzz_1e21_V_per_m2": -2.31, "asymmetry": 0.84, "isotope": "87Rb", "quadrupole_coupling_size_MHz": 7.47, "highest_NQR_line_MHz": 4.15}, "Ba": {"Vzz_1e21_V_per_m2": -1.76, "asymmetry": 0.26, "isotope": "137Ba", "quadrupole_coupling_size_MHz": 10.1, "highest_NQR_line_MHz": 5.09}, "Sr": {"Vzz_1e21_V_per_m2": 0.87, "asymmetry": 0.76, "isotope": "87Sr", "quadrupole_coupling_size_MHz": 6.41, "highest_NQR_line_MHz": 1.02}, "Cl1": {"Vzz_1e21_V_per_m2": 1.67, "asymmetry": 0.64, "Vzz_axis": "at 13° to its shortest bond (to Sr)", "isotope": "35Cl", "quadrupole_coupling_size_MHz": 3.3, "highest_NQR_line_MHz": 1.76}, "Cl2": {"Vzz_1e21_V_per_m2": 1.66, "asymmetry": 0.6, "Vzz_axis": "at 20° to its shortest bond (to Sr)", "isotope": "35Cl", "quadrupole_coupling_size_MHz": 3.27, "highest_NQR_line_MHz": 1.73}, "Cl3": {"Vzz_1e21_V_per_m2": 1.84, "asymmetry": 0.63, "Vzz_axis": "towards a neighbouring Sr", "isotope": "35Cl", "quadrupole_coupling_size_MHz": 3.63, "highest_NQR_line_MHz": 1.93}}}, "ground_state": {"method": "r²SCAN+rVV10", "program": "dft", "energy_above_hull_meV_per_atom": 56, "magnetic_order": "none"}, "notes_on_the_results": {"notes": ["By Löwdin's projections, Cl1's p orbital along the axis of Vzz holds 1.83 electrons, and the two across it 1.89 each on average; Cl2's p orbital along the axis of Vzz holds 1.83 electrons, and the two across it 1.89 each on average; Cl3's p orbital along the axis of Vzz holds 1.83 electrons, and the two across it 1.89 each on average. These counts move charge from anions to cations, so they compare only between sites with like neighbours, and to about 0.03 electron. In our tests an imbalance of under 0.2 electron followed the gradient poorly.", "Where the asymmetry is near 1, Vzz's sign and axis say little."]}, "run_times": {"this_property": ["r²SCAN+rVV10 single point with electric field gradients (20 atoms, 60 k-points): 7 s on 16 vCPUs (AMD EPYC).", "r²SCAN+rVV10 single point (20 atoms, 60 k-points): 24 s on 16 vCPUs (Intel Xeon).", "Together these used 8.3 vCPU-minutes."]}}